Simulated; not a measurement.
{"formula": "AuIrI4", "space_group": "C2/c", "property": "orbital make-up of the electronic states", "method": {"name": "r²SCAN+rVV10, with Löwdin's projections of the states", "program": "our DFT code", "known_error": "In our tests on 61 crystals, our DFT code and VASP agreed within 0.05 eV on a centre and 1 point on a share nine times in ten, but another choice of orbitals often changes a share by 10 to 60% of itself, and typically moves a centre by 0.1 eV, or by 0.3 for an early metal's d and 0.7 for a metal's p."}, "notes": ["Our DFT code projects the states on free atoms' orbitals, made orthogonal by Löwdin's method, and our own script averages over energy, so counts and shares are approximate.", "A shell's centre is the mean energy of the middle 80% of its filled states, over all its element's atoms, and its marks are the means around their 10% and 90% points. Its count includes its share of the bonds, so a formally empty shell has one too.", "Energies are from the valence-band top, and states are counted down to −12 eV, or −17 for I 5p. A shell may have gaps between its marks, so its centre is a mean and needn't be a level. Weight in a distant band can pull a mark far out, and the centre too.", "The shares of the highest filled and the lowest empty state are means over any states that are degenerate with them. Those within 0.3 eV can differ, since a flatter band nearby can outweigh that state.", "The rest of the states lies in shells that aren't named, such as most elements' outer s, or in no orbital, as between the atoms. Most metals' empty p shells aren't projected on, so their neighbours' counts and shares take in part of that weight.", "These states are calculated without spin–orbit coupling, which would split Au 5d, I 5p and Ir 5d.", "The remaining notes are on the crystal's structure and ground state.", "In our tests on compounds of Rh, Ir, Pd, Pt or Au with oxygen or a halogen, the gap in r²SCAN+rVV10 was typically 30 to 50% narrower than HSE06's, which may itself be too wide."], "structure": {"cell": {"a": 7, "b": 19.226, "c": 6.79, "beta": 99.61}, "sites": [["Au", "4e", 0, 0.1588, 0.25], ["Ir", "4e", 0, 0.5517, 0.25], ["I", "8f", 0.2156, 0.4541, 0.462], ["I", "8f", 0.2191, 0.3474, 0.95]], "relaxed_in": "r²SCAN+rVV10", "starting_structure": "a calculated one from the Alexandria database"}, "values": {"filled_shells": {"Au 5d": {"electrons_per_atom": 9.7, "centre_eV": -2.83, "lower_mark_eV": -4.5, "upper_mark_eV": -1.6}, "Ir 5d": {"electrons_per_atom": 7.9, "centre_eV": -2.28, "lower_mark_eV": -4.5, "upper_mark_eV": -0.4}, "I 5p": {"electrons_per_atom": 5.1, "centre_eV": -2.72, "lower_mark_eV": -5.0, "upper_mark_eV": -0.5}}, "shares_within_0.3_eV_of_the_valence_band_top_percent": {"I 5p": 61, "Ir 5d": 35, "Au 5d": 3, "the rest": 1}, "shares_within_0.3_eV_of_the_conduction_band_bottom_percent": {"I 5p": 45, "Ir 5d": 43, "Au 5d": 2, "the rest": 10}, "shares_of_the_highest_filled_state_percent": {"I 5p": 65, "Ir 5d": 31, "Au 5d": 3, "the rest": 1}, "shares_of_the_lowest_empty_state_percent": {"Ir 5d": 44, "I 5p": 42, "Au 5d": 2, "the rest": 13}}, "ground_state": {"method": "r²SCAN+rVV10", "program": "our DFT code", "energy_above_hull_meV_per_atom": 81, "magnetic_order": "none"}, "run_times": {"this_property": ["Our DFT code, r²SCAN+rVV10 single point with density of states (12 atoms, 4×4×4 k-mesh, 9×9×9 k-mesh for the density of states): 1.7 min on 16 vCPUs (Intel Xeon)."]}}